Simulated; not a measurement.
{"formula": "Ba3InSe4Br", "space_group": "I4/mcm", "property": "point defect", "of": {"defect": "Ba on In's site"}, "method": {"name": "r²SCAN+rVV10 supercell at one k-point, searched from several starting structures in PBEsol, corrected for its size, and set against HSE06's band edges", "program": "VASP 6.6.1, with our DFT code for the band edges and the permittivity, and pydefect 0.10.1 for the correction", "known_error": "This sort of defect wasn't checked systematically, but donors' levels deeper than 0.1 eV were 0.4 eV from measured ones on average, and anion vacancies' 0.6 eV, and localised holes were up to 0.8 eV too deep; formation energies were 0.5 eV off for Schottky and Frenkel pairs, nearly all in halides, and a like calculation of neutral oxygen vacancies was 0.8 eV off."}, "notes": ["Charges from +3 to −1 were calculated, in a supercell of 54 atoms whose images lie 9.7 Å apart. There, at one mean-value k-point, away from Γ, VASP relaxed 16 defect structures with PBEsol, and then, with r²SCAN+rVV10, the best at each charge that the defect held. A relaxation stops, often at its first step in the second functional, once it is predicted to gain under 4 meV more in the first or 8 meV in the second, and that gain is counted. One that runs out of steps may have up to 50 meV left. The size correction (after Kumagai and Oba) uses a static permittivity of 16 to 20 by axis.", "Br₂ is taken as no richer than at 1000 K and 1 bar, and all else is at 0 K.", "The remaining notes are on the crystal's structure and ground state.", "The gap in r²SCAN+rVV10 is typically 20 to 30% too narrow, by our tests."], "caution": "Some of these results are doubtful; see the notes after them.", "structure": {"cell": {"a": 8.663, "c": 14.992}, "sites": [["Ba", "4a", 0, 0, 0.25], ["Ba", "8h", 0.1506, 0.6506, 0], ["In", "4b", 0, 0.5, 0.25], ["Se", "16l", 0.1614, 0.6614, 0.3578], ["Br", "4c", 0, 0, 0]], "relaxed_in": "r²SCAN+rVV10", "starting_structure": "a calculated one from the Open Quantum Materials Database"}, "values": {"host_band_gap_eV": 3.15, "stable_charges": [3, 1, 0, -1], "transition_levels": [{"charges": "+3/+1", "above_valence_band_eV": 0.47, "below_conduction_band_eV": 2.68}, {"charges": "+1/0", "above_valence_band_eV": null, "below_conduction_band_eV": null}, {"charges": "0/-1", "above_valence_band_eV": 1.05, "below_conduction_band_eV": 2.1, "kind": "hole localised at the defect"}], "formation_energy_with_fermi_level_at_valence_band_top_eV": {"+3": 1.72, "+2": 2.42, "+1": 2.67, "0": 3.3, "-1": 4.35}, "formation_energy_with_fermi_level_in_mid_gap_eV": 2.78, "growth_for_these_energies": {"favours_the_defect": "most", "chemical_potentials_from_elements_at_0_K_eV": {"Ba": -4.65, "In": -1.87}, "in_equilibrium_with": ["solid BaBr₂ from the Materials Project", "solid BaSe from the Materials Project", "solid BaSe₃ from the Materials Project"]}, "opposite_growth": {"chemical_potentials_from_elements_at_0_K_eV": {"Ba": -3.46, "In": 0.0}, "in_equilibrium_with": ["elemental In", "solid BaBr₂ from the Materials Project", "solid Ba₂In₂Se₅ from the Materials Project"], "adds_to_formation_energy_eV": 0.68}, "unpaired_electrons": {"+3": 0, "+1": 0, "0": 1, "-1": 0}, "capture_of_a_carrier": {"charge_before": 0, "captures": "electron", "zero_phonon_line_eV": 2.1, "relaxation_energy_eV": 0.87, "mean_phonon_energy_meV": 14, "huang_rhys_factor": null, "classical_barrier_to_nonradiative_capture_eV": 0.44, "emission_peak_if_radiative_eV": 1.23, "emission_width_at_300_K_eV": 0.5}}, "ground_state": {"method": "r²SCAN+rVV10", "program": "our DFT code", "energy_above_hull_meV_per_atom": 0, "magnetic_order": "none"}, "notes_on_the_results": {"notes": ["Aligned by the mean electrostatic potential, HSE06's valence-band top lies 0.31 eV below r²SCAN+rVV10's, and its conduction-band bottom 0.20 eV above r²SCAN+rVV10's, whose gap is 2.64 eV with the supercell's settings. Unless it is said below, a deep level stays put while those edges move, so its depth changes by that edge's shift.", "The level (+3/+1) takes more than one electron at once (negative U), and there the charge +2 lies 0.23 eV higher. The level (+1/0) isn't settled, since if the localised hole comes out too deep, it comes out too near the valence band. The crossing (+1/−1) doesn't depend on that, and lies 0.84 eV above the valence-band top. At the level (0/−1) the hole is localised on a single Se (one with 6 Ba neighbours). Its energy is taken from the orbital that it empties, in the distorted cell with that orbital filled, since r²SCAN would spread it out, and moves with the valence-band top from r²SCAN to HSE06.", "At a charge of −1, it has 4 Se at 2.90 to 2.95 Å, where In had 4 Se at 2.55 Å. At a charge of +1, it has 5 Se at 2.94 to 3.57 Å, where In had 4 Se at 2.55 Å, and lies 0.6 Å off the site, and one Se atom has moved 1.4 Å away from the defect's site, and two Se have formed a bond of 2.42 Å. At a charge of +3, it has 6 Se at 2.91 to 3.38 Å, where In had 4 Se at 2.55 Å, and lies 0.9 Å off the site, and 3 Se atoms have moved 1.0 to 1.2 Å off their sites, and two Se have formed a bond of 2.39 Å. At a charge of 0 the defect has the localised hole. 56% of its orbital is on one Se, with 18% on one Br, 8% on one Ba and 7% on another Se, up to 5.8 Å away. The first Se's 6 bonds to Ba, of 2.95 to 3.81 Å, change by between −0.34 and +1.55 Å. The Se moves 1.25 Å relative to those neighbours.", "At a charge of 0 the defect can capture an electron from the conduction-band bottom, which frees 2.10 eV. The atoms then move, by 25.2 amu^½ Å in mass-weighted distance, and give 0.87 eV to phonons, so the emission peaks at 1.23 eV. Of that relaxation, 0.23 eV is the correction for the cell's size, mostly for the ions' polarisation beyond it. The motion and its forces are only those within the cell. By the forces that set off that motion, the phonons' mean energy is 14 meV, and so the Huang–Rhys factor is 60. That makes the band 0.26 eV wide at half its height in the cold, and 0.50 eV at 300 K. The two states' parabolas cross 0.44 eV up, which is the classical barrier to capture without light. Any error in HSE06's gap passes into these energies. Stiff modes rule the phonons' mean energy, and far softer ones the atoms' motion, so that Huang–Rhys factor can't be trusted. In our tests in GaN, this method's emission peaks were 0.15 to 0.9 eV too low.", "At a charge of +3 at least one starting structure didn't settle, or rearranged the whole cell, and is left out.", "By this method a hole also traps itself in the perfect crystal, by 0.37 eV, so no more than the rest of its depth binds it to the defect.", "These numbers aren't settled, and are only for information. Counted from the valence-band top, the runs put the level (+1/0) at 0.64 eV.", "By this method, the last hole at a charge of +3 is bound hardly more deeply, if at all, than one that traps itself in the perfect crystal, which gains 0.37 eV with its self-interaction avoided. So it may belong or pass to the host, and that charge may not be stable. The charge 0 is stable by only 0.21 eV, which is within this method's error, so it may not be stable at all. This Ba has no valence electron left to give once the defect's charge is −1, so at +1 and +3 the further holes are on the host's atoms. Only the nearest neighbours are listed, so longer bonds may be left out. HSE06 often makes so wide a gap too narrow, by a few tenths of an eV or, in the widest, by over 2 eV, so levels may lie further from one edge or both than is given, and one just inside the true gap may be missed. The edges' error also passes into the formation energies of charged states, and of those with a shallow or localised carrier."]}, "run_times": {"this_property": ["Our DFT code, r²SCAN single point, 2 runs (18 atoms): 13 s (16 k-points) and 21 s (75 k-points) on 4 vCPUs (AMD EPYC).", "Our DFT code, r²SCAN single point with band energies (18 atoms, 16 k-points, bands at 37 k-points): 15 s on 16 vCPUs (AMD EPYC).", "Our DFT code, r²SCAN single point with band energies, 2 runs (18 atoms, 16 k-points): 19 s (bands at 6 k-points) and 26 s (bands at 13 k-points) on 4 vCPUs (AMD EPYC).", "Our DFT code, HSE06 single point with band energies (18 atoms, 16 k-points, bands at 2 k-points): 2.0 min on 16 vCPUs (Intel Xeon).", "Our DFT code, r²SCAN single point with band energies (18 atoms, 32 k-points, bands at 4 k-points): 9 s on 4 vCPUs (AMD EPYC).", "Our DFT code, r²SCAN DFPT Γ-point phonons, permittivity and Born charges with their ground state (18 atoms, 32 k-points, further k-points of its own for the field's response): 92 s on 16 vCPUs (Intel Xeon).", "pydefect, finite-size charge corrections, 26 runs: 2 to 4 s each on 4 vCPUs (AMD EPYC), summing to 71 s.", "Its runs, timed or not, include those on the perfect crystal, and any on an element, but not those behind its hull of competing phases."]}}